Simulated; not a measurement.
{"subject": "A step of wet etching: the Si–Si bond of SiH₂(SiH₃)–SiH₃, attacked in water by H₂O₂, as an oxidant, with 4 further water molecules", "context": "The cluster is a free molecule that stands for one site of silicon, with no lattice to hold it. The etchant is met in peroxide baths. Clusters and etchants are crossed systematically, so this needn't be a workable etch, and one step's rate isn't a film's etch rate.", "cluster_smiles": "[SiH3][SiH2:1][SiH3:2]", "etchant_smiles": "[OH:3][OH:4]", "numbered_atoms": "1 is the centre, 2 leaves it, and 3 or an atom like it attacks, and parts from 4. Protons on N, O, S and halogens are free to move, so the names are of the starting forms.", "total_charge": 0, "method": {"search": "A learned potential (OrbMol-v2), with a correction for the solvent that we fitted to DFT, searched at random for the complexes, intermediates and saddles, with protons passing directly or by way of the other molecules. It kept only paths on which the named etchant breaks the named bond, though a water may bind the centre too, and which leave the cluster's other bonds whole. So an attack by another of the molecules, on another bond or on a capping group may be faster. Most of that search ran on a quicker network that we taught to copy the potential, which then refined the lowest. All structures are closed shells, so no path by way of radicals, or of the solid's own electrons and holes, was searched.", "structures_and_vibrations": "B3LYP-D4 in PySCF, in a C-PCM continuum of water with SMD's radii (but at least 2 Å for metals), then converged the lowest candidates, followed each saddle downhill to both its ends by relaxations in short steps, and gave the vibrations, by differences of its forces. Its basis is def2-SVP on H to F, and def2-TZVP on heavier atoms without the main groups' f functions, with diffuse functions on N, chalcogens and halogens. Every structure, vibration and energy here is from DFT or beyond. ", "energies": "Final energies are single points by PySCF, in the def2-TZVPD basis with density fitting, in SMD's continuum of water at 25 °C, with SMD18's radii for Br and I and at least 2 Å for each metal. Elements past Kr have def2's scalar-relativistic core potentials, and there is no other relativity, no spin–orbit coupling and no counterpoise correction. The second continuum is C-PCM, with 1.2 times the van der Waals radii (1.32 Å for H, and at least 2.4 Å for metals) and no surface tensions. The values in a vacuum are on the same structures. There most ions with two or more negative charges don't bind their last electrons, which only the basis holds in. CCSD(T) is a composite estimate of its basis limit in a vacuum, with ωB97M-V's solvation energy added: Hartree–Fock in quadruple zeta, MP2's correlation extrapolated from triple and quadruple zeta (both by PySCF), and Psi4's DLPNO-CCSD(T) less its local MP2 in triple zeta, with its normal cut-offs, but for a tight one on pairs and looser ones on triples. The bases are jun-cc-pV(n+d)Z for H, B to F and Al to Cl, cc-pwCVnZ for the d block, and aug-cc-pwCVnZ less its highest diffuse shell for the heavier p block, with core potentials from Cu on. The d block's outer cores and the heavier p block's d shells are correlated, and other cores are frozen. On 14 small reactions of ours, the local approximation was 0.014 eV (0.6% of their mean size) from canonical CCSD(T) on average, and at most 0.04 eV (3%), and bound every complex a little too weakly.", "charges_and_bond_orders": "Charges, Wiberg's bond orders (both in intrinsic atomic orbitals) and frontier levels are ωB97M-V's in SMD. Atoms are numbered by their lines in that point's own structure, and angles are in degrees.", "free_energies": "A free energy adds to each method's energy the zero-point and thermal terms of a rigid rotor and harmonic oscillator, with Grimme's free-rotor entropy for soft modes, at 1 mol/L. Each state is the lowest arrangement that was found for it, with no symmetry number or entropy of conformers, so values are for one bond. Changes of conformer and of hydrogen bonds, the moves of protons away from an intermediate's centre or within the reactants' and products' complexes, and a metal's uptake of water are all taken to be fast.", "barriers_and_rates": "The barrier is the largest rise in free energy along the path, from the separate reactants, their complex, or any intermediate that is reached before that rise's top. B3LYP-D4, with estimated thermal terms, judges which minima off the path are so reached. But where such a minimum seemed deep enough to raise the barrier, and its way in lay within about 30 kJ/mol of that top, ωB97M-V at 25 °C settles it for all methods. Every method's barrier is along the path that is lowest by ωB97M-V, which needn't be its own lowest. Rates are Eyring's, with no tunnelling or recrossing. The continuum is that of pure water at 25 °C at every temperature, which is a rough stand-in for a hot or concentrated bath, and its own entropy is counted in the energy. Bringing molecules together costs a gas's entropy here, so a barrier from the separate reactants probably grows too fast with temperature, by roughly 15 kJ/mol in 100 K, and these rates give no reliable activation energy."}, "known_errors": "These calculations missed their check against measurements, in every method. On 31 measured rates of molecules in water, ωB97M-V's barriers are 13 kJ/mol (17%) off on average, which is over a hundredfold in rate. It orders 49 of 53 clearly different pairs of molecules' rates rightly, but its differences are about as far off as the measured ones are large. Against 19 etch rates of Si, Ge and their compounds, each taken as one site's barrier, it's 27 kJ/mol (30%) off, and orders only 16 of 21 clear pairs rightly, so it doesn't predict selectivities. Its 22 activation energies are 30 kJ/mol (51%) too low on average. No molecule tested an oxidation, fluoride's attack on Si, or any bond of Si or Ge but Si–O, and nothing tested HfO₂, ZrO₂, a low-k film or any III–V compound but AlN. For Si–Si and Si–H bonds, ωB97M-V's barriers are 4 kJ/mol (5%) off on average against five etch rates of silicon, in baths with no oxidant. In our oxidations by peroxides, ωB97M-V is on average 14 kJ/mol (about 12% of the barrier) above CCSD(T) at 100 highest saddles whose O–O is over 1.7 Å, by up to 49, but on average level with it at 292 shorter ones. So a barrier with a long O–O is probably too high, and its choice between two mechanisms with unlike O–O lengths is unreliable. The products' complex is the lowest oxidised form that was found, which may lie further steps beyond the last saddle. In our own tests, three new searches in place of the one, with an earlier and less thorough way of following them up, moved 102 barriers by 4 kJ/mol (6%) on average, 13 of them by over 10, and by at most 26. Converging and vibrating the structures again in a triple-zeta basis on every atom moved 21 smaller cases' barriers by 1.2 kJ/mol (1.4%) on average, and by at most 4. The forces leave out the grid's response. Adding it, on a finer grid, moved 34 structures' free energies by 0.3 kJ/mol on average (0.4% of a typical barrier), and by at most 3.", "separate_reactants": {"about": "The zero of every level is the cluster alone at 1 mol/L, and the etchant together with its waters at 1 mol/L, each in the continuum.", "cluster": {"centre": "Si2", "centre's_charge": 0.2, "centre's_neighbours": [{"atoms": "Si2–Si3", "group": "SiH₃, which leaves", "length_ang": 2.348, "bond_order": 1.01, "charge": 0.4}, {"atoms": "Si2–Si1", "group": "SiH₃", "length_ang": 2.347, "bond_order": 1.01, "charge": 0.4, "angle_from_the_leaving_atom": 111}, {"atoms": "Si2–H7", "group": "H", "length_ang": 1.489, "bond_order": 0.96, "charge": -0.11, "angle_from_the_leaving_atom": 110}, {"atoms": "Si2–H8", "group": "H", "length_ang": 1.489, "bond_order": 0.96, "charge": -0.11, "angle_from_the_leaving_atom": 110}], "highest_filled_eV": -9.796, "lowest_empty_eV": 1.121}, "etchant_with_its_waters": {"molecules": "H₂O₂ + 4 H₂O", "highest_filled_eV": -10.653}}, "mechanism": "oxidation in several steps", "lowest_path_found": [{"point": "the reactants' complex", "molecules": "Si₃H₈ + H₂O₂ + 4 H₂O", "free_energy_at_25_C_kJ_per_mol": {"ωB97M-V": 28.5, "PBE0-D3(BJ)": 27.2, "r²SCAN-D4": 28.3, "LC-ωPBE-D3(BJ)": 27.5, "CCSD(T)": 30.7, "ωB97M-V in C-PCM": 36.1}, "energy_without_thermal_terms_by_ωB97M-V_kJ_per_mol": -19.2, "centre": "Si2", "centre's_charge": 0.19, "centre's_neighbours": [{"atoms": "Si2–Si3", "group": "SiH₃, which leaves", "length_ang": 2.348, "bond_order": 1.01, "charge": 0.4}, {"atoms": "Si2–Si1", "group": "SiH₃", "length_ang": 2.348, "bond_order": 1.01, "charge": 0.39, "angle_from_the_leaving_atom": 110}, {"atoms": "Si2–H13", "group": "H", "length_ang": 1.487, "bond_order": 0.96, "charge": -0.11, "angle_from_the_leaving_atom": 110}, {"atoms": "Si2–H14", "group": "H", "length_ang": 1.489, "bond_order": 0.96, "charge": -0.11, "angle_from_the_leaving_atom": 109}]}, {"point": "saddle 1", "what": "Between the two ends of its descents, Si3–O5 forms, H19 moves from O5 to O6 and H21 moves from O6 to O8.", "unstable_mode_per_cm": "665i", "that_mode_mostly_changes": ["O8–H21", "O6–H21"], "free_energy_at_25_C_kJ_per_mol": {"ωB97M-V": 93.6, "PBE0-D3(BJ)": 85.1, "r²SCAN-D4": 76.9, "LC-ωPBE-D3(BJ)": 91.9, "CCSD(T)": 108.0, "ωB97M-V in C-PCM": 102.0}, "energy_without_thermal_terms_by_ωB97M-V_kJ_per_mol": 52.5, "note": "By ωB97M-V, with the thermal terms, it lies under a neighbouring minimum, and so is no barrier from that side.", "centre": "Si2", "centre's_charge": 0.17, "centre's_neighbours": [{"atoms": "Si2–Si3", "group": "SiH₃(O), which leaves", "length_ang": 2.359, "bond_order": 0.95, "charge": 0.49}, {"atoms": "Si2–Si1", "group": "SiH₃", "length_ang": 2.348, "bond_order": 1.01, "charge": 0.38, "angle_from_the_leaving_atom": 109}, {"atoms": "Si2–H13", "group": "H", "length_ang": 1.493, "bond_order": 0.96, "charge": -0.12, "angle_from_the_leaving_atom": 108}, {"atoms": "Si2–H14", "group": "H", "length_ang": 1.49, "bond_order": 0.95, "charge": -0.13, "angle_from_the_leaving_atom": 118}], "other_changing_bonds": [{"atoms": "Si3–O5", "length_ang": 2.1, "bond_order": 0.25}, {"atoms": "O5–H19", "length_ang": 1.439, "bond_order": 0.24}, {"atoms": "O6–H19", "length_ang": 1.061, "bond_order": 0.6}, {"atoms": "O6–H21", "length_ang": 1.203, "bond_order": 0.43}, {"atoms": "O8–H21", "length_ang": 1.214, "bond_order": 0.42}]}, {"point": "intermediate 1", "what": "an intermediate with the bond whole", "molecules": "Si₃H₉O₂⁻ + H₃O⁺ + 3 H₂O", "free_energy_at_25_C_kJ_per_mol": {"ωB97M-V": 94.8, "PBE0-D3(BJ)": 88.3, "r²SCAN-D4": 81.2, "LC-ωPBE-D3(BJ)": 94.8, "CCSD(T)": 107.4, "ωB97M-V in C-PCM": 106.3}, "energy_without_thermal_terms_by_ωB97M-V_kJ_per_mol": 44.3, "centre": "Si2", "centre's_charge": 0.15, "centre's_neighbours": [{"atoms": "Si2–Si3", "group": "SiH₃(O), which leaves", "length_ang": 2.362, "bond_order": 0.94, "charge": 0.51}, {"atoms": "Si2–Si1", "group": "SiH₃", "length_ang": 2.348, "bond_order": 1.01, "charge": 0.38, "angle_from_the_leaving_atom": 109}, {"atoms": "Si2–H13", "group": "H", "length_ang": 1.49, "bond_order": 0.95, "charge": -0.13, "angle_from_the_leaving_atom": 118}, {"atoms": "Si2–H14", "group": "H", "length_ang": 1.493, "bond_order": 0.96, "charge": -0.12, "angle_from_the_leaving_atom": 108}]}, {"point": "saddle 2", "what": "Between the two ends of its descents, Si2–O5 forms, Si2–Si3 breaks and O4–O5 breaks.", "unstable_mode_per_cm": "407i", "that_mode_mostly_changes": ["O4–O5", "Si2–O5", "Si3–O5"], "free_energy_at_25_C_kJ_per_mol": {"ωB97M-V": 118.6, "PBE0-D3(BJ)": 108.9, "r²SCAN-D4": 85.3, "LC-ωPBE-D3(BJ)": 134.5, "CCSD(T)": 124.4, "ωB97M-V in C-PCM": 125.2}, "energy_without_thermal_terms_by_ωB97M-V_kJ_per_mol": 67.0, "centre": "Si2", "centre's_charge": 0.15, "centre's_neighbours": [{"atoms": "Si2–Si3", "group": "SiH₃(O), which leaves", "length_ang": 2.418, "bond_order": 0.81, "charge": 0.6}, {"atoms": "Si2–Si1", "group": "SiH₃", "length_ang": 2.348, "bond_order": 1.0, "charge": 0.38, "angle_from_the_leaving_atom": 106}, {"atoms": "Si2–O5", "group": "O(O)(Si)", "length_ang": 2.673, "bond_order": 0.12, "charge": -0.54, "hydrogen_bonds_accepted": 1, "angle_from_the_leaving_atom": 43}, {"atoms": "Si2–H13", "group": "H", "length_ang": 1.493, "bond_order": 0.95, "charge": -0.12, "angle_from_the_leaving_atom": 105}, {"atoms": "Si2–H14", "group": "H", "length_ang": 1.491, "bond_order": 0.94, "charge": -0.13, "angle_from_the_leaving_atom": 124}], "other_changing_bonds": [{"atoms": "Si3–O5", "length_ang": 1.866, "bond_order": 0.39}, {"atoms": "O4–O5", "length_ang": 1.578, "bond_order": 0.83}]}, {"point": "the products' complex", "molecules": "Si₃H₈O + 5 H₂O", "free_energy_at_25_C_kJ_per_mol": {"ωB97M-V": -467.8, "PBE0-D3(BJ)": -445.1, "r²SCAN-D4": -454.2, "LC-ωPBE-D3(BJ)": -460.8, "CCSD(T)": -472.9, "ωB97M-V in C-PCM": -465.1}, "energy_without_thermal_terms_by_ωB97M-V_kJ_per_mol": -517.6, "centre": "Si2", "centre's_charge": 0.84, "centre's_neighbours": [{"atoms": "Si2–Si3", "group": "SiH₃(O), which leaves", "length_ang": 3.119, "bond_order": 0, "charge": 1.01}, {"atoms": "Si2–Si1", "group": "SiH₃", "length_ang": 2.352, "bond_order": 0.97, "charge": 0.35}, {"atoms": "Si2–O5", "group": "O(Si)", "length_ang": 1.667, "bond_order": 0.71, "charge": -1.0, "hydrogen_bonds_accepted": 1}, {"atoms": "Si2–H13", "group": "H", "length_ang": 1.487, "bond_order": 0.91, "charge": -0.16}, {"atoms": "Si2–H14", "group": "H", "length_ang": 1.481, "bond_order": 0.93, "charge": -0.15}]}], "barrier": {"at_25_C_kJ_per_mol": {"ωB97M-V": 118.6, "PBE0-D3(BJ)": 108.9, "r²SCAN-D4": 85.3, "LC-ωPBE-D3(BJ)": 134.5, "CCSD(T)": 124.4, "ωB97M-V in C-PCM": 125.2}, "range_over_the_methods_kJ_per_mol": 49.2, "that_range_as_percent_of_ωB97M-V's_barrier": 42, "by_ωB97M-V_it_runs": "from the separate reactants to saddle 2", "its_parts_by_ωB97M-V_kJ_per_mol": {"energy_in_a_vacuum": 78.0, "the_continuum": -11.0, "zero_point_energy": 0.0, "thermal_enthalpy": -1.3, "minus_T_times_entropy": 52.8}, "the_same_rise_by_the_structures'_B3LYP-D4_kJ_per_mol": 119.4}, "rates": [{"celsius": 25, "barrier_by_ωB97M-V_kJ_per_mol": 118.6, "log10_of_the_rate_per_second_with_1_mol_per_L_of_etchant": {"ωB97M-V": -8.0, "PBE0-D3(BJ)": -6.3, "r²SCAN-D4": -2.1, "LC-ωPBE-D3(BJ)": -10.8, "CCSD(T)": -9.0, "ωB97M-V in C-PCM": -9.1}, "log10_of_the_dilute_rate_constant_from_the_separate_reactants_by_ωB97M-V_L_per_mol_s": -8.0}, {"celsius": 80, "barrier_by_ωB97M-V_kJ_per_mol": 128.7, "log10_of_the_rate_per_second_with_1_mol_per_L_of_etchant": {"ωB97M-V": -6.2, "PBE0-D3(BJ)": -4.7, "r²SCAN-D4": -1.2, "LC-ωPBE-D3(BJ)": -8.5, "CCSD(T)": -7.0, "ωB97M-V in C-PCM": -7.2}}], "another_path": {"mechanism": "oxidation in several steps", "points": ["the reactants' complex", {"point": "saddle 3", "what": "Between the two ends of its descents, Si2–O5 forms, H19 moves from O5 to O7 and H22 moves from O7 to O8.", "unstable_mode_per_cm": "645i", "that_mode_mostly_changes": ["O8–H22", "O7–H22"], "free_energy_at_25_C_kJ_per_mol": {"ωB97M-V": 97.6, "PBE0-D3(BJ)": 90.7, "r²SCAN-D4": 83.6, "LC-ωPBE-D3(BJ)": 97.1, "CCSD(T)": 112.5, "ωB97M-V in C-PCM": 103.9}, "energy_without_thermal_terms_by_ωB97M-V_kJ_per_mol": 59.3, "note": "By ωB97M-V, with the thermal terms, it lies under a neighbouring minimum, and so is no barrier from that side.", "centre": "Si2", "centre's_charge": 0.34, "centre's_neighbours": [{"atoms": "Si2–Si3", "group": "SiH₃, which leaves", "length_ang": 2.344, "bond_order": 0.98, "charge": 0.36}, {"atoms": "Si2–Si1", "group": "SiH₃", "length_ang": 2.345, "bond_order": 0.98, "charge": 0.37, "angle_from_the_leaving_atom": 118}, {"atoms": "Si2–O5", "group": "O(O)", "length_ang": 2.077, "bond_order": 0.25, "charge": -0.53, "hydrogen_bonds_accepted": 1, "angle_from_the_leaving_atom": 91}, {"atoms": "Si2–H13", "group": "H", "length_ang": 1.496, "bond_order": 0.9, "charge": -0.15, "angle_from_the_leaving_atom": 120}, {"atoms": "Si2–H14", "group": "H", "length_ang": 1.554, "bond_order": 0.79, "charge": -0.25, "angle_from_the_leaving_atom": 92}], "other_changing_bonds": [{"atoms": "O5–H19", "length_ang": 1.449, "bond_order": 0.24}, {"atoms": "O7–H19", "length_ang": 1.058, "bond_order": 0.6}, {"atoms": "O7–H22", "length_ang": 1.2, "bond_order": 0.43}, {"atoms": "O8–H22", "length_ang": 1.216, "bond_order": 0.41}]}, {"point": "intermediate 2", "what": "an adduct", "molecules": "Si₃H₉O₂⁻ + H₃O⁺ + 3 H₂O", "free_energy_at_25_C_kJ_per_mol": {"ωB97M-V": 102.4, "PBE0-D3(BJ)": 96.7, "r²SCAN-D4": 91.1, "LC-ωPBE-D3(BJ)": 104.4, "CCSD(T)": 116.4, "ωB97M-V in C-PCM": 110.5}, "energy_without_thermal_terms_by_ωB97M-V_kJ_per_mol": 53.0, "centre": "Si2", "centre's_charge": 0.37, "centre's_neighbours": [{"atoms": "Si2–Si3", "group": "SiH₃, which leaves", "length_ang": 2.347, "bond_order": 0.97, "charge": 0.34}, {"atoms": "Si2–Si1", "group": "SiH₃", "length_ang": 2.347, "bond_order": 0.97, "charge": 0.35, "angle_from_the_leaving_atom": 117}, {"atoms": "Si2–O5", "group": "O(O)", "length_ang": 1.973, "bond_order": 0.31, "charge": -0.55, "hydrogen_bonds_accepted": 1, "angle_from_the_leaving_atom": 94}, {"atoms": "Si2–H13", "group": "H", "length_ang": 1.5, "bond_order": 0.89, "charge": -0.16, "angle_from_the_leaving_atom": 121}, {"atoms": "Si2–H14", "group": "H", "length_ang": 1.568, "bond_order": 0.76, "charge": -0.27, "angle_from_the_leaving_atom": 90}]}, {"point": "saddle 4", "what": "Between the two ends of its descents, Si3–O5 forms, Si2–Si3 breaks, O4–O5 breaks and H18 moves from O9 to O4.", "unstable_mode_per_cm": "492i", "that_mode_mostly_changes": ["O4–O5", "Si3–O5"], "free_energy_at_25_C_kJ_per_mol": {"ωB97M-V": 128.9, "PBE0-D3(BJ)": 113.1, "r²SCAN-D4": 84.2, "LC-ωPBE-D3(BJ)": 147.7, "CCSD(T)": 131.3, "ωB97M-V in C-PCM": 135.8}, "energy_without_thermal_terms_by_ωB97M-V_kJ_per_mol": 86.6, "centre": "Si2", "centre's_charge": 0.53, "centre's_neighbours": [{"atoms": "Si2–Si3", "group": "SiH₃, which leaves", "length_ang": 2.44, "bond_order": 0.74, "charge": 0.33}, {"atoms": "Si2–Si1", "group": "SiH₃", "length_ang": 2.436, "bond_order": 0.83, "charge": 0.24, "angle_from_the_leaving_atom": 90}, {"atoms": "Si2–O5", "group": "O(O)", "length_ang": 1.817, "bond_order": 0.46, "charge": -0.56, "hydrogen_bonds_accepted": 1, "angle_from_the_leaving_atom": 71}, {"atoms": "Si2–H13", "group": "H", "length_ang": 1.494, "bond_order": 0.91, "charge": -0.17, "angle_from_the_leaving_atom": 121}, {"atoms": "Si2–H14", "group": "H", "length_ang": 1.502, "bond_order": 0.88, "charge": -0.19, "angle_from_the_leaving_atom": 127}], "other_changing_bonds": [{"atoms": "Si3–O5", "length_ang": 2.532, "bond_order": 0.17}, {"atoms": "O4–O5", "length_ang": 1.629, "bond_order": 0.79}, {"atoms": "O4–H18", "length_ang": 1.51, "bond_order": 0.2}, {"atoms": "O9–H18", "length_ang": 1.036, "bond_order": 0.64}], "other_imaginary_modes_counted_as_real_per_cm": ["108i"]}, "the products' complex"], "barrier_at_25_C_kJ_per_mol": {"ωB97M-V": 128.9, "PBE0-D3(BJ)": 113.1, "r²SCAN-D4": 91.1, "LC-ωPBE-D3(BJ)": 147.7, "CCSD(T)": 131.3, "ωB97M-V in C-PCM": 135.8}}, "net_reaction": {"about": "That bond's reaction with the neutral reagent, between separate molecules in the continuum with no explicit water, each at 1 mol/L but for water, which is pure. The path's own products may differ from these, as by taking up water. Against eight measured equilibria, ωB97M-V's net reactions are 28 kJ/mol (109%) too favourable for the four in which HF replaces a borate's OH, and 6 (47%) off on average for the rest.", "smiles": "OO + [SiH3][SiH2][SiH3] >> O + [SiH3]O[SiH2][SiH3]", "free_energy_at_25_C_kJ_per_mol": {"ωB97M-V": -490.0, "PBE0-D3(BJ)": -463.2, "r²SCAN-D4": -476.5, "LC-ωPBE-D3(BJ)": -479.0, "CCSD(T)": -498.5, "ωB97M-V in C-PCM": -492.0}, "energy_without_thermal_terms_by_ωB97M-V_kJ_per_mol": -505.6}, "starts_in_the_search": 8106, "doubts": ["Some of these results are doubtful; see the notes after them."], "series": ["Si–SiH₃, with H or SiH₃ on the centre, in which what changes is the number of SiH₃ groups on the centre", "Si(SiH₃)–SiH₃, with H or OH on the centre, in which what changes is the number of OH groups on the centre", "Si(SiH₃)–SiH₃, with H or F on the centre, in which what changes is the number of F groups on the centre", "MH₂ with two M′H₃ groups, one of which leaves, in which what changes is the elements M and M′", "SiH₂(SiH₃)–SiH₃ with each etchant"], "structures_ang": {"the separate cluster": ["Si 0.111 -1.782 0.814", "Si -0.860 0.305 0.353", "Si 0.521 1.559 -1.073", "H 0.327 -2.533 -0.451", "H 1.427 -1.596 1.481", "H -0.759 -2.597 1.703", "H -2.189 0.105 -0.289", "H -1.071 1.049 1.626", "H -0.070 2.893 -1.359", "H 0.709 0.839 -2.360", "H 1.854 1.757 -0.445"], "the reactants' complex": ["Si 1.386 1.788 0.759", "Si 2.274 -0.321 1.284", "Si 1.575 -0.980 3.426", "O -1.551 -2.110 -2.086", "O -0.461 -1.931 -1.158", "O -1.041 1.806 -2.489", "O -2.890 0.158 -1.290", "O 0.865 -0.141 -2.613", "O -1.861 -0.860 1.006", "H -0.098 1.730 0.743", "H 1.857 2.262 -0.569", "H 1.806 2.778 1.787", "H 1.834 -1.325 0.280", "H 3.761 -0.255 1.249", "H 2.114 -0.042 4.447", "H 2.042 -2.354 3.753", "H 0.090 -0.955 3.506", "H -2.135 -1.333 -1.887", "H 0.126 -1.275 -1.640", "H -1.754 1.304 -2.026", "H -0.837 2.552 -1.905", "H -3.852 0.269 -1.337", "H -2.676 -0.046 -0.346", "H 1.724 0.178 -2.298", "H 0.255 0.639 -2.567", "H -1.210 -1.249 0.378", "H -1.344 -0.288 1.593"], "saddle 1": ["Si -1.825 -1.390 2.274", "Si 0.055 -0.056 2.720", "Si 0.180 1.638 1.083", "O 2.565 1.236 -0.649", "O 1.893 0.588 0.471", "O 1.285 -1.650 -0.458", "O -2.503 -0.487 -1.570", "O -0.035 -1.107 -2.407", "O 1.119 1.208 -2.983", "H -3.021 -0.540 2.020", "H -1.601 -2.226 1.064", "H -2.153 -2.304 3.403", "H -0.165 0.587 4.049", "H 1.228 -0.963 2.869", "H -1.066 2.364 1.629", "H -0.356 1.360 -0.279", "H 1.127 2.787 1.185", "H 2.840 2.090 -0.270", "H 1.586 -0.714 -0.059", "H 2.088 -2.131 -0.716", "H 0.628 -1.414 -1.437", "H -2.399 0.213 -0.904", "H -2.942 -1.212 -1.096", "H -0.964 -0.911 -2.095", "H 0.346 -0.226 -2.703", "H 0.482 1.938 -3.010", "H 1.607 1.321 -2.131"], "intermediate 1": ["Si -1.380 -2.236 1.253", "Si 0.676 -1.103 1.287", "Si 0.413 0.925 2.469", "O 0.359 3.257 0.745", "O 0.436 1.808 0.630", "O 1.784 1.414 -1.613", "O -1.732 1.290 -0.813", "O -0.276 0.350 -2.668", "O -0.229 -2.245 -2.495", "H -2.371 -1.486 0.431", "H -1.275 -3.610 0.687", "H -1.939 -2.355 2.628", "H 1.164 -1.038 -0.118", "H 1.641 -1.964 2.033", "H 0.414 0.184 3.829", "H -0.946 1.522 2.623", "H 1.569 1.822 2.776", "H 1.197 3.479 1.190", "H 1.368 1.558 -0.709", "H 2.521 0.801 -1.467", "H -0.238 -0.664 -2.615", "H -0.967 1.489 -0.191", "H -2.276 0.628 -0.358", "H -0.961 0.676 -1.959", "H 0.624 0.724 -2.320", "H -0.065 -2.690 -3.342", "H 0.493 -2.536 -1.913"], "saddle 2": ["Si -1.794 -1.946 2.581", "Si 0.006 -0.439 2.547", "Si -0.863 1.607 1.596", "O 0.584 1.940 -0.927", "O 0.373 1.011 0.331", "O -0.273 -1.210 -1.213", "O 2.237 -1.464 -2.290", "O 2.790 1.115 -1.790", "O -1.112 0.986 -2.592", "H -2.026 -2.475 1.207", "H -1.558 -3.112 3.477", "H -3.047 -1.278 3.025", "H 0.345 -0.082 3.956", "H 1.181 -1.175 2.000", "H -1.738 1.703 2.868", "H -1.993 1.613 0.618", "H -0.197 2.937 1.737", "H -0.125 1.610 -1.604", "H -0.777 -1.904 -0.761", "H -0.067 -0.527 -0.530", "H 3.477 1.150 -1.105", "H 1.311 -1.498 -1.949", "H 2.167 -1.653 -3.239", "H 1.522 1.608 -1.279", "H 2.657 0.146 -1.994", "H -1.059 0.061 -2.254", "H -2.021 1.277 -2.417"], "the products' complex": ["Si -0.397 -1.337 2.855", "Si 1.061 0.223 1.870", "Si -1.170 2.234 1.030", "O -1.833 -1.171 -1.121", "O 0.217 1.329 0.952", "O 2.416 -0.901 -2.176", "O 1.256 1.545 -1.744", "O -1.256 1.000 -2.671", "O 0.521 -2.554 -1.109", "H -1.407 -0.626 3.684", "H -1.107 -2.136 1.823", "H 0.382 -2.255 3.728", "H 1.806 0.956 2.927", "H 2.037 -0.427 0.965", "H -1.177 3.030 2.281", "H -2.346 1.330 1.011", "H -1.184 3.126 -0.149", "H -2.138 -0.874 -0.251", "H 1.766 -1.524 -1.760", "H 3.235 -1.016 -1.670", "H -0.343 1.259 -2.379", "H 1.720 0.683 -1.893", "H 1.028 1.536 -0.795", "H -1.674 -0.342 -1.641", "H -1.803 1.784 -2.516", "H 0.724 -2.819 -0.200", "H -0.334 -2.054 -1.051"], "saddle 3": ["Si -1.907 1.700 -2.984", "Si -1.486 1.635 -0.678", "Si 0.745 1.741 0.036", "O -0.406 -0.990 -1.580", "O -1.431 -0.441 -0.713", "O 1.726 -2.394 -0.540", "O -1.230 -1.480 1.560", "O 1.073 -2.056 1.999", "O 2.325 0.006 3.174", "H -0.890 2.560 -3.658", "H -1.922 0.395 -3.702", "H -3.229 2.344 -3.241", "H -2.565 1.270 0.291", "H -1.665 3.172 -0.537", "H 1.454 2.844 -0.675", "H 0.797 2.091 1.490", "H 1.571 0.515 -0.123", "H -0.925 -1.419 -2.282", "H -1.294 -1.047 0.596", "H 0.940 -1.941 -0.932", "H 1.644 -3.323 -0.805", "H -0.086 -1.738 1.814", "H -1.549 -0.811 2.187", "H 1.567 -1.284 2.395", "H 1.431 -2.204 1.073", "H 3.286 0.004 3.038", "H 2.026 0.850 2.797"], "intermediate 2": ["Si -1.779 1.953 -2.920", "Si -1.351 1.622 -0.636", "Si 0.899 1.635 0.032", "O -0.472 -0.914 -1.685", "O -1.451 -0.343 -0.776", "O 1.514 -2.476 -0.651", "O -1.423 -1.605 1.527", "O 0.981 -2.277 1.843", "O 2.337 -0.362 2.980", "H -0.729 2.835 -3.510", "H -1.857 0.739 -3.784", "H -3.072 2.678 -3.102", "H -2.448 1.322 0.342", "H -1.418 3.170 -0.396", "H 1.619 2.765 -0.625", "H 0.993 1.900 1.504", "H 1.712 0.410 -0.203", "H -1.026 -1.288 -2.392", "H -1.432 -1.121 0.639", "H 2.339 -2.031 -0.901", "H 0.793 -1.922 -1.043", "H -0.021 -1.980 1.783", "H -1.742 -0.959 2.177", "H 1.505 -1.527 2.281", "H 1.284 -2.360 0.863", "H 2.246 -0.372 3.947", "H 1.999 0.508 2.705"], "saddle 4": ["Si 1.478 -0.362 3.009", "Si 0.720 -0.640 0.710", "Si 3.009 -0.342 -0.079", "O -0.574 -1.474 -1.837", "O 0.758 -0.911 -1.086", "O 0.609 1.389 -2.594", "O -1.774 2.263 -1.726", "O -3.223 -0.311 1.308", "O -2.612 -0.087 -1.211", "H 2.616 -1.250 3.412", "H 1.935 1.023 3.348", "H 0.385 -0.669 3.990", "H -0.228 0.515 0.743", "H 0.007 -1.934 0.978", "H 3.371 0.104 -1.453", "H 3.686 -1.651 0.150", "H 3.651 0.633 0.854", "H -1.791 -0.682 -1.425", "H -0.595 -2.380 -1.479", "H 1.386 1.944 -2.426", "H 0.747 0.576 -2.045", "H -1.664 2.796 -0.924", "H -0.850 2.044 -2.032", "H -3.434 -1.227 1.552", "H -2.467 -0.072 1.869", "H -2.315 0.891 -1.381", "H -2.833 -0.187 -0.225"]}, "notes_on_the_results": {"doubts": ["For saddle 4: a further imaginary mode of 108i cm⁻¹ remained, though it was pushed along that mode and relaxed again."]}, "run_times": ["search by a learned potential (OrbMol-v2) plus a model of solvation (27 atoms): 669 s on 32 vCPUs (Intel Xeon).", "convergence of saddles, with the descents to their ends, by B3LYP-D4 in C-PCM water, in PySCF, 6 runs (27 atoms): 425 to 2,086 s each on 8 vCPUs (AMD EPYC).", "relaxation of the lowest candidates by B3LYP-D4 in C-PCM water, in PySCF, 5 runs (27 atoms): 110 to 430 s each on 8 vCPUs (AMD EPYC, Intel Xeon).", "vibrations by B3LYP-D4 in C-PCM water, in PySCF, 9 runs (27 atoms): 719 to 1,328 s each on 16 vCPUs (AMD EPYC, Intel Xeon).", "def2-TZVPD single points in PySCF, in four functionals in SMD water, and in ωB97M-V also in C-PCM and a vacuum, 16 runs (3 to 27 atoms): 18 to 962 s each on 4 vCPUs (AMD EPYC).", "search by a learned potential (OrbMol-v2) plus a model of solvation, 3 runs (11 to 16 atoms): 46 to 387 s each on 16 vCPUs (AMD EPYC).", "relaxation of the lowest candidates by B3LYP-D4 in C-PCM water, in PySCF, 5 runs (3 to 16 atoms): 17 to 161 s each on 4 vCPUs (AMD EPYC).", "vibrations by B3LYP-D4 in C-PCM water, in PySCF, 5 runs (3 to 16 atoms): 7 to 370 s each on 4 vCPUs (AMD EPYC).", "search by a learned potential (OrbMol-v2) plus a model of solvation, 2 runs (3 to 4 atoms): 10 to 60 s each on 4 vCPUs (AMD EPYC)."]}